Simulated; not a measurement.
{"material": "amorphous Sb₄₂Te₅₈", "family": "selector and phase-change alloys", "design": {"base": "Te", "second": "Sb", "second_percent": 42, "third": null, "third_percent": 0, "fourth": null, "fourth_percent": 0}, "nominal_atomic_percent": {"Sb": 42.0, "Te": 58.0}, "method": "One cell of this glass, which learned potentials quenched from the melt and DFT then relaxed. One cell's values scatter about the glass's. The melts were cooled under a load, which was chosen to bring six trial glasses near their measured densities. So fast a quench leaves more disorder than a real glass has, and the composition may really crystallise or unmix. VASP then calculated the cells in r²SCAN+rVV10 at one k-point, without spin. A cell counts as relaxed if no force is over 0.15 eV/Å. A learned potential proposes how the ions follow a strain or a field, and directions in which it slides are pinned. That can leave one cell's modulus a fifth too high. The moduli are Voigt's averages, an upper bound. Neighbours are counted within 0.4 Å of the sum of their covalent radii but not across four-membered rings, and their means are over the atoms. The mean bond length averages each kind of bond's median. The formation energy is from the elements' crystals and molecules, whose runs had their own cutoff and k-meshes, with no correction. The electrons' responses are plain r²SCAN's. The spectrum is of independent electrons on a finer mesh, with the empty bands raised by HSE06's shift. Tauc's line is fitted where α is 100,000 to 400,000 per cm. The index is at 1550 nm, from that spectrum alone. The index leaves out the defects' absorption, below the Tauc gap or under 0.25 eV in r²SCAN. A nearly gapless cell's index can be a fifth from the others'.", "check_against_measurements": {"summary": "Against measurements on chalcogenide films and glasses, this method's mean error, and its root-mean-square error in a change, were: density 3% low and 4% (32 cases, and 1 with no value); Young's modulus 14% low and 20% (32 cases); index 7% high and 11% (18 cases); dielectric constant κ 4% high and 24% (8 cases, and 2 with no value); Tauc gap 22% low and 29% (27 cases). Over amorphous materials of all sorts, they were 1% high and 2% for 50 bond lengths, and 1% high and 13% for 53 coordination numbers. Between like materials the Tauc gap did no better than predicting no change. There were too few cases to judge dielectric constant κ. No formation energy or thermal conductivity was compared.", "properties": {"density": {"bar": "met", "least_change_taken_as_resolved": "10%"}, "Young's modulus": {"bar": "missed, with an error in a change of 20%, against a bar of 13% and 44% for predicting no change", "least_change_taken_as_resolved": "22%"}, "refractive index": {"bar": "missed, with an error in a change of 11%, against a bar of 3.5% and 22% for predicting no change", "least_change_taken_as_resolved": "13%"}, "mean bond length": {"bar": "missed, with an error in a change of 2.7% among films, against a bar of 2% and 22% for predicting no change", "least_change_taken_as_resolved": "4%"}, "mean coordination number": {"bar": "missed, with an error in a change of 13% (15% among films), against a bar of 10% and 69% for predicting no change", "least_change_taken_as_resolved": "17%"}}, "failed": {"Tauc gap, between like materials": "an error in a change of 29%, against a bar of 9% and 24% for predicting no change"}}, "atoms_in_the_cell": {"Sb": 42, "Te": 58}, "density_g_per_cm3": 5.859, "youngs_modulus_gpa": 19.674, "mean_coordination": 2.58, "mean_bond_length_angstrom": 2.879, "formation_energy_ev_per_atom": 0.014, "refractive_index": 4.944, "tauc_gap_ev": 0.615, "bulk_modulus_gpa": 16.362, "shear_modulus_gpa": 7.569, "hse06_gap_between_levels_at_gamma_ev": 0.822, "failures": ["It gave no response to a field. The electrons didn't reach self-consistency."], "structure_from_the_learned_potential": {"cubic_cell_side_angstrom": 14.991, "positions_angstrom": {"Sb": [[1.837, 13.872, 13.676], [10.172, 7.818, 4.162], [1.484, 1.633, 13.087], [4.923, 3.917, 13.662], [2.962, 11.417, 9.868], [13.634, 10.158, 5.911], [13.82, 10.55, 12.306], [4.607, 6.924, 9.951], [10.862, 13.767, 6.078], [13.592, 1.771, 4.759], [14.674, 2.264, 0.366], [5.406, 3.102, 2.628], [8.603, 12.881, 12.533], [4.436, 10.071, 1.109], [12.703, 13.194, 0.423], [10.235, 7.631, 10.198], [0.568, 7.299, 14.212], [10.564, 2.649, 1.654], [3.884, 14.658, 0.557], [7.234, 6.669, 1.236], [2.828, 1.717, 6.519], [6.217, 6.106, 5.618], [7.314, 1.027, 10.431], [3.584, 2.978, 10.188], [7.149, 12.558, 2.346], [2.496, 13.92, 3.079], [5.888, 14.184, 7.294], [11.655, 12.673, 9.836], [8.091, 1.029, 4.393], [1.735, 7.491, 10.121], [13.954, 4.372, 11.235], [12.658, 7.158, 13.901], [14.488, 6.407, 4.803], [2.953, 7.17, 2.325], [7.392, 10.039, 9.501], [11.607, 1.74, 8.863], [10.133, 9.69, 0.52], [8.606, 4.371, 7.876], [0.753, 13.278, 9.386], [4.188, 13.63, 11.95], [9.305, 4.119, 12.35], [4.317, 7.838, 7.221]], "Te": [[8.274, 4.017, 3.645], [5.402, 9.235, 11.317], [3.449, 0.195, 9.607], [6.827, 8.134, 3.777], [0.651, 5.738, 1.582], [1.605, 10.414, 0.805], [5.96, 0.591, 13.023], [1.731, 5.789, 7.69], [3.904, 5.099, 4.122], [10.416, 4.479, 5.581], [9.759, 12.745, 0.166], [13.633, 7.177, 7.449], [12.88, 12.515, 4.504], [13.873, 11.036, 9.078], [12.435, 4.328, 13.69], [4.7, 11.623, 3.477], [9.936, 11.755, 7.792], [12.809, 3.831, 2.906], [14.934, 14.933, 1.995], [11.365, 8.916, 7.077], [10.826, 4.838, 9.66], [6.778, 12.903, 9.758], [3.192, 2.748, 0.751], [12.164, 1.069, 14.617], [9.804, 0.356, 11.681], [13.344, 10.133, 0.133], [7.728, 13.085, 5.249], [6.093, 10.075, 6.964], [1.836, 9.544, 8.062], [1.726, 10.104, 12.245], [3.839, 12.208, 6.865], [9.086, 1.229, 7.645], [5.454, 12.269, 14.642], [14.369, 1.492, 11.141], [1.176, 3.034, 4.561], [8.082, 7.249, 8.089], [7.048, 0.397, 1.768], [12.926, 3.518, 7.014], [4.778, 1.003, 4.536], [1.054, 11.447, 3.3], [10.244, 6.701, 1.489], [1.684, 8.174, 4.751], [6.975, 3.909, 10.705], [13.198, 7.606, 11.17], [4.895, 3.425, 7.693], [13.057, 14.629, 7.685], [8.938, 6.895, 12.611], [7.529, 3.618, 14.762], [13.486, 13.418, 12.706], [12.978, 8.446, 3.537], [1.425, 5.167, 12.506], [9.935, 10.509, 3.208], [4.507, 6.589, 14.543], [0.969, 3.372, 8.942], [10.687, 0.392, 3.339], [1.274, 13.588, 6.585], [7.338, 9.262, 0.035], [10.367, 10.753, 11.674]]}}, "structure_relaxed_by_dft": {"cubic_cell_side_angstrom": 15.251, "positions_angstrom": {"Sb": [[1.88, 14.139, 13.942], [10.245, 7.973, 4.304], [1.459, 1.67, 13.425], [5.03, 4.062, 13.925], [2.855, 11.572, 10.174], [13.817, 10.432, 5.842], [14.128, 10.877, 12.735], [4.712, 7.07, 9.948], [11.009, 14.02, 6.163], [13.902, 1.784, 4.861], [14.86, 2.19, 0.43], [5.374, 3.375, 2.744], [8.71, 13.062, 12.854], [4.854, 10.293, 1.588], [12.916, 13.35, 0.48], [10.58, 7.507, 10.355], [0.533, 7.425, 14.406], [10.829, 2.634, 1.648], [3.992, 14.886, 0.533], [7.374, 6.664, 1.347], [2.8, 1.737, 6.412], [6.405, 6.219, 5.947], [7.462, 0.948, 10.619], [3.665, 3.005, 10.251], [7.252, 12.981, 2.291], [2.524, 14.161, 3.058], [6.073, 14.351, 7.421], [11.764, 12.912, 10.028], [8.218, 1.105, 4.451], [1.826, 7.622, 10.107], [14.318, 4.472, 11.422], [12.834, 7.268, 14.017], [14.569, 6.581, 4.882], [2.896, 7.373, 2.489], [7.559, 10.258, 9.472], [11.882, 1.672, 8.943], [10.211, 9.76, 0.589], [8.877, 4.475, 7.864], [0.651, 13.525, 9.7], [4.187, 13.984, 12.144], [9.424, 4.09, 12.535], [4.432, 7.992, 7.204]], "Te": [[8.446, 4.019, 3.611], [5.535, 9.418, 11.266], [3.518, 0.202, 9.801], [6.999, 8.129, 3.928], [0.629, 5.944, 1.543], [2.014, 10.347, 1.071], [5.956, 0.645, 13.21], [1.849, 5.895, 7.778], [3.907, 5.23, 4.277], [10.611, 4.375, 5.545], [9.829, 12.919, 0.222], [13.771, 7.338, 7.517], [13.036, 12.742, 4.469], [14.057, 11.303, 9.488], [12.684, 4.506, 13.83], [4.788, 12.17, 3.671], [10.139, 11.938, 7.87], [13.029, 3.802, 3.027], [15.099, 15.078, 1.978], [11.643, 9.238, 7.228], [11.038, 4.749, 9.766], [6.84, 13.037, 9.859], [3.342, 2.777, 0.694], [12.331, 1.179, 14.805], [9.858, 0.332, 12.049], [14.002, 10.706, 0.409], [7.869, 13.388, 5.366], [6.19, 10.249, 6.983], [1.781, 9.805, 8.25], [1.721, 10.373, 12.539], [3.864, 12.437, 7.123], [9.333, 1.117, 7.869], [5.607, 12.4, 15.066], [14.685, 1.622, 11.376], [1.14, 3.229, 4.616], [8.466, 7.314, 7.823], [7.138, 0.542, 1.839], [13.171, 3.501, 7.093], [4.717, 1.099, 4.377], [1.213, 11.601, 3.392], [10.416, 6.855, 1.636], [1.536, 8.339, 4.831], [7.168, 3.815, 10.819], [13.319, 7.806, 11.3], [4.858, 3.292, 7.681], [13.266, 14.789, 7.74], [9.185, 6.912, 12.749], [7.677, 3.703, 14.942], [13.581, 13.689, 13.003], [13.09, 8.628, 3.617], [1.473, 5.333, 12.74], [9.856, 10.619, 3.255], [4.663, 6.654, 14.998], [1.057, 3.498, 9.087], [10.806, 0.419, 3.392], [1.298, 13.679, 6.924], [7.54, 9.105, 15.084], [10.483, 11.041, 11.87]]}}, "run_times": ["melt and quench on a learned NEP in LAMMPS, and an anneal on PET-MAD-S 1.6, 6 runs (100 atoms): 1,102 to 1,599 s each on 4 vCPUs (AMD EPYC).", "r²SCAN+rVV10 relaxation in VASP, 6 runs (100 atoms): 582 to 2,059 s each on 16 vCPUs (AMD EPYC, Intel Xeon).", "r²SCAN response to a field in VASP, with no result, 3 runs: 116 to 14,755 s each on 16 vCPUs (AMD EPYC).", "r²SCAN+rVV10 elastic constants in VASP, 6 runs (100 atoms): 936 to 1,760 s each on 16 vCPUs (AMD EPYC, Intel Xeon).", "HSE06 levels in VASP, 4 runs (100 atoms): 153 to 319 s each on 16 vCPUs (AMD EPYC).", "r²SCAN optical spectrum in VASP, 4 runs (100 atoms): 553 to 1,247 s each on 16 vCPUs (AMD EPYC).", "r²SCAN response to a field in VASP (100 atoms): 6,305 s on 16 vCPUs (AMD EPYC)."]}